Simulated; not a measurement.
{"formula": "TaN", "space_group": "P-6m2", "property": "shifts of the vibrations at Γ with pressure", "method": {"name": "harmonic modes at Γ, from force constants by perturbation theory in r²SCAN, in cells with 2% less and more volume, with the shape and atoms relaxed", "program": "The DFT code, with our own scripts for the modes and their slopes", "known_error": "In our only test on a metal, Sb, the slope was nearly twice the measured one, while in 14 insulators without moments, half of 62 measured slopes, all under 10 cm⁻¹ per GPa, were met within 0.4."}, "notes": ["A Grüneisen parameter is −d ln ν/d ln V, and a slope is that times the frequency over the bulk modulus, both at zero pressure and 0 K.", "In our tests, two codes' Grüneisen parameters differed by up to 0.15 for lines above 170 cm⁻¹, and mostly by up to 0.4 for those from 90 to 150, and none under 90 was compared.", "The k-points can move a metal's low modes far: in our tests a denser mesh raised one by half in one metal, and made a large imaginary one real in another.", "The values leave out spin–orbit coupling.", "The remaining notes are on the crystal's structure and ground state.", "A real form can lie above another if it is made at high pressure or temperature. DFT can also misrank two forms, as r²SCAN puts rutile above anatase, and hcp Co above bcc."], "caution": "Some of these results are doubtful; see the notes after them.", "values": {"highest_mode_slope_cm-1_per_GPa": 3.5, "highest_mode_gruneisen_parameter": 2.27, "least_gruneisen_parameter_of_modes_from_50_cm-1": 1.7, "modes": [{"frequency_cm-1": 530, "symmetry": "E′", "allowed_in": "Raman and infrared", "gruneisen_parameter": 1.7, "slope_cm-1_per_GPa": 2.5, "kinetic_energy_and_motion": "N 93%"}, {"frequency_cm-1": 548, "symmetry": "A2″", "allowed_in": "infrared", "gruneisen_parameter": 2.27, "slope_cm-1_per_GPa": 3.5, "kinetic_energy_and_motion": "N 93%"}], "bulk_modulus_GPa": 359, "percent_change_of_axes_for_1_percent_of_volume": {"a": 0.35, "c": 0.29}}, "measured": ["Measured: bulk modulus 369 GPa (powder, synchrotron XRD in a diamond anvil cell to 41 GPa).", "Measured: bulk modulus 351 GPa (powder, in situ high-pressure X-ray diffraction)."], "structure": {"cell": {"a": 2.936, "c": 2.885}, "sites": [["Ta", "1a", 0, 0, 0], ["N", "1d", "1/3", "2/3", 0.5]], "relaxed_in": "r²SCAN", "starting_structure": "a measured one from the Crystallography Open Database"}, "ground_state": {"method": "r²SCAN", "program": "dft", "energy_above_hull_meV_per_atom": 22, "magnetic_order": "none"}, "notes_on_the_results": {"notes": ["If it's really a metal, free electrons largely hide the infrared lines.", "A separate calculation of its harmonic spectrum, by frozen waves, found no imaginary mode at its own wavevectors.", "The remaining notes are on the crystal's structure and ground state.", "The crystal lies 22 meV per atom above another structure of this formula, a measured one (COD 2106407) in space group P-62m."]}, "run_times": {"this_property": ["r²SCAN relaxation in a fixed cell, 5 runs (2 atoms, 23×23×23 k-mesh, 1 step): 11 to 15 s each on 4 vCPUs (AMD EPYC), summing to 62 s.", "r²SCAN DFPT Γ-point phonons with their ground state, 3 runs (2 atoms, 11,132 k-points): 52 s to 1.7 min each on 16 vCPUs (AMD EPYC), summing to 3.5 min.", "Together these used 61 vCPU-minutes."]}}